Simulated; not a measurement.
{"formula": "Li2Ta3N5", "space_group": "C2/m", "property": "relaxed structure and formation energy", "method": {"name": "r²SCAN", "program": "dft", "known_error": "On compounds other than oxides and halides in our tests, it missed measured formation enthalpies by 0.06 eV per atom and volumes by 1.6% on average. Its competing phases and elements may have used any of our builds. Put on one zero, their energies agreed within 0.13 meV per atom in nine of ten, but about one magnetic run in fifty ended in another state."}, "notes": ["A learned potential took the relaxation's first steps, and DFT finished it. No distortion of lower symmetry was looked for, except any that an order of spins or orbitals brings, so the crystal may be unstable against one.", "The values with spin–orbit coupling rest on a further run, with no atom moved. All the others leave it out.", "The hull is built from a list of measured and predicted phases of these elements, in the same method. Most of those were relaxed by a learned potential and then loosely by DFT, which in a few left the potential's cell as it was.", "In our tests the cohesive energies of 22 transition metals missed by 0.4 eV per atom on average, and a compound carries its elements' errors in proportion.", "The states at the Fermi level are averaged over about 0.1 eV.", "A label such as Li1 counts that element's sites, in the structure's order.", "The formation energy is relative to bcc Li, bcc Ta and N₂ molecules.", "Our list of phases has no other structure of this formula, so none was compared."], "structure": {"cell": {"a": 9.818, "b": 4.194, "c": 9.634, "beta": 91.06}, "sites": [["Li", "4i", 0.0429, 0, 0.3465], ["Li", "4i", 0.1481, 0, 0.0474], ["Ta", "4i", 0.263, 0, 0.755], ["Ta", "4i", 0.358, 0, 0.4528], ["Ta", "4i", 0.4451, 0, 0.144], ["N", "4i", 0.0693, 0, 0.8439], ["N", "4i", 0.1546, 0, 0.5492], ["N", "4i", 0.2501, 0, 0.2492], ["N", "4i", 0.3622, 0, 0.9461], ["N", "4i", 0.4539, 0, 0.6541]], "relaxed_in": "r²SCAN", "before_relaxation": {"source": "a calculated one from the Materials Project", "space_group": "C2/m", "cell": {"a": 9.821, "b": 4.202, "c": 9.64, "beta": 91.02}, "sites": [["Li", "4i", 0.0428, 0, 0.3469], ["Li", "4i", 0.1467, 0, 0.0484], ["Ta", "4i", 0.2629, 0, 0.7559], ["Ta", "4i", 0.3578, 0, 0.4528], ["Ta", "4i", 0.445, 0, 0.1438], ["N", "4i", 0.0683, 0, 0.8442], ["N", "4i", 0.1543, 0, 0.5496], ["N", "4i", 0.2501, 0, 0.2493], ["N", "4i", 0.3615, 0, 0.9464], ["N", "4i", 0.4536, 0, 0.6538]]}}, "values": {"formation_energy_eV_per_atom": -1.297, "energy_above_hull_meV_per_atom": 20, "cohesive_energy_eV_per_atom": 6.39, "band_gap_eV": 0.0, "states_at_fermi_level_per_eV_per_atom": 0.15, "unenhanced_sommerfeld_coefficient_mJ_per_K2_per_mol_of_atoms": 0.35, "density_g_per_cm3": 10.49, "volume_Å3_per_atom": 9.92, "magnetic_order": "none", "formation_energy_with_spin_orbit_eV_per_atom": -1.292, "band_gap_with_spin_orbit_eV": 0.0, "states_at_fermi_level_with_spin_orbit_per_eV_per_atom": 0.15, "dimensions_of_bonding": 3, "is_polar": false, "nearest_neighbours_Å": {"Ta–N": 2.06, "Li–N": 2.09}, "neighbours": {"Li1": "6 N at 2.10 to 2.26 Å [LiN₆ octahedron, angles 86 to 96°]", "Li2": "6 N at 2.09 to 2.39 Å [LiN₆ octahedron, uneven bonds, angles 86 to 95°]", "Ta1": "6 N at 2.07 to 2.23 Å, 6 Li at 2.95 to 3.14 Å and 6 Ta at 3.01 to 3.12 Å [TaN₆ octahedron, angles 87 to 93°]", "Ta2": "6 N at 2.10 to 2.22 Å, 7 Ta at 2.92 to 3.13 Å and 4 Li (2 at 2.97 and 2 at 3.00 Å) [TaN₆ octahedron, angles 87 to 94°]", "Ta3": "6 N at 2.06 to 2.18 Å, 7 Li at 2.93 to 3.05 Å and 5 Ta at 2.99 to 3.11 Å [TaN₆ octahedron, angles 85 to 95°]", "N1": "3 Li (1 at 2.09, 1 at 2.12 and 1 at 2.39 Å) and 3 Ta (1 at 2.10 and 2 at 2.11 Å)", "N2 and N3": "4 Ta at 2.10 to 2.23 Å and 2 Li at 2.17 to 2.26 Å", "N4": "3 Ta (1 at 2.06, 1 at 2.07 and 1 at 2.10 Å) and 3 Li (2 at 2.10 and 1 at 2.33 Å)", "N5": "2 Li at 2.10 Å and 4 Ta (2 at 2.13, 1 at 2.14 and 1 at 2.17 Å)"}, "shortest_distances_of_other_pairs_Å": {"Li–Li": 3.03}, "lowest_mixture_of_other_formulas": [{"formula": "LiTaN2", "space_group": "I4_1/amd", "share_of_atoms": 0.6, "formation_energy_eV_per_atom": -1.276, "structure_is_from": "the Materials Project"}, {"formula": "LiTa3N4", "space_group": "Pnn2", "share_of_atoms": 0.4, "formation_energy_eV_per_atom": -1.379, "structure_is_from": "the Materials Project"}], "energy_above_that_mixture_meV_per_atom": 20}, "notes_on_the_results": {"notes": ["Through its 6 N, Li1 shares edges with 2 Li and 10 Ta, and corners with 3 Li (Li–N–Li 170 to 178°) and 3 Ta. Through its 6 N, Li2 shares edges with 4 Li and 8 Ta, and corners with 3 Li (Li–N–Li 170 to 173°) and 3 Ta. Through its 6 N, Ta1 shares edges with 6 Li and 6 Ta, and corners with 2 Li and 4 Ta (Ta–N–Ta 173 to 178°). Through its 6 N, Ta2 shares edges with 5 Li and 7 Ta, and corners with 2 Li and 4 Ta (Ta–N–Ta 173 to 179°). Through its 6 N, Ta3 shares edges with 7 Li and 5 Ta, and corners with 2 Li and 4 Ta (Ta–N–Ta 170 to 179°).", "The relaxed crystal is itself among the listed phases, one from the Materials Project, and the Materials Project or the COD lists a sample in its space group.", "No lower state came from starting with parallel spins."]}, "run_times": {"relaxation_and_ground_state": ["r²SCAN single point, 5 runs (20 atoms): from 14 s (160 k-points, spin-polarised, light settings) to 47 s (432 k-points) on 4 vCPUs, summing to 2.2 min.", "r²SCAN relaxation (20 atoms, 192 k-points, 9 steps): 49 s on 4 vCPUs (Intel Xeon 6975P-C).", "r²SCAN relaxation (20 atoms, 432 k-points, 7 steps): 4 s on one H100 GPU.", "r²SCAN single point with band energies (20 atoms, 240 k-points, bands at 282 k-points): 61 s on 4 vCPUs (Intel Xeon 6975P-C).", "r²SCAN single point with density of states (20 atoms, 108 k-points, 864-point k-mesh for the density of states): 27 s on 4 vCPUs (AMD EPYC 9R45).", "r²SCAN+SOC single point with density of states (20 atoms, 108 k-points, 864-point k-mesh for the density of states): 29 s on 16 vCPUs (AMD EPYC).", "Together these used 26 vCPU-minutes and 4 s of an H100."]}}